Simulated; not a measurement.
{"formula": "Ba3SrAg4", "space_group": "Pm", "property": "relaxed structure and formation energy", "method": {"name": "r²SCAN", "program": "dft", "known_error": "On alloys and other crystals with few anions or none in our tests, it missed measured formation enthalpies by 0.05 eV per atom and volumes by 1.5% on average. Its competing phases and elements may have used any of our builds. Put on one zero, their energies agreed within 0.13 meV per atom in nine of ten, but about one magnetic run in fifty ended in another state."}, "notes": ["A learned potential took the relaxation's first steps, and DFT finished it. No distortion of lower symmetry was looked for, except any that an order of spins or orbitals brings, so the crystal may be unstable against one.", "The hull is built from a list of measured and predicted phases of these elements, in the same method. Most of those were relaxed by a learned potential and then loosely by DFT, which in a few left the potential's cell as it was.", "In our tests the cohesive energies of 22 transition metals missed by 0.4 eV per atom on average, and a compound carries its elements' errors in proportion.", "The states at the Fermi level are averaged over about 0.1 eV.", "A label such as Ba1 counts that element's sites, in the structure's order.", "The formation energy is relative to bcc Ba, fcc Sr (ferromagnetic in r²SCAN, unlike the real metal; the moments lower that metal by about 8 meV per Sr atom) and fcc Ag.", "The relaxed crystal is itself among the listed phases, one from the Materials Project."], "structure": {"cell": {"a": 6.583, "b": 4.916, "c": 8.659, "beta": 90.61}, "sites": [["Ba", "1a", 0, 0, 0], ["Ba", "1a", 0.2375, 0, 0.4944], ["Ba", "1b", 0.5004, 0.5, 0.8598], ["Sr", "1b", 0.737, 0.5, 0.3594], ["Ag", "1a", 0.4932, 0, 0.1517], ["Ag", "1a", 0.7531, 0, 0.6358], ["Ag", "1b", 0.2599, 0.5, 0.2151], ["Ag", "1b", 0.9768, 0.5, 0.7044]], "relaxed_in": "r²SCAN", "before_relaxation": {"source": "a calculated one from the Materials Project", "space_group": "Pm", "cell": {"a": 6.601, "b": 4.932, "c": 8.655, "beta": 90.77}, "sites": [["Ba", "1a", 0, 0, 0], ["Ba", "1a", 0.2393, 0, 0.4945], ["Ba", "1b", 0.5013, 0.5, 0.8594], ["Sr", "1b", 0.7374, 0.5, 0.3591], ["Ag", "1a", 0.4923, 0, 0.151], ["Ag", "1a", 0.7558, 0, 0.635], ["Ag", "1b", 0.2604, 0.5, 0.2152], ["Ag", "1b", 0.979, 0.5, 0.7048]]}}, "values": {"formation_energy_eV_per_atom": -0.269, "energy_above_hull_meV_per_atom": 4, "cohesive_energy_eV_per_atom": 2.69, "band_gap_eV": 0.0, "states_at_fermi_level_per_eV_per_atom": 0.66, "unenhanced_sommerfeld_coefficient_mJ_per_K2_per_mol_of_atoms": 1.56, "density_g_per_cm3": 5.52, "volume_Å3_per_atom": 35.03, "magnetic_order": "none", "dimensions_of_bonding": 3, "is_polar": true, "nearest_neighbours_Å": {"Ag–Ag": 2.92, "Sr–Ag": 3.36, "Ba–Ag": 3.43}, "neighbours": {"Ba1": "7 Ag at 3.49 to 3.60 Å, 4 Ba (2 at 4.27 and 2 at 4.30 Å) and 2 Sr at 4.34 Å", "Ba2": "7 Ag at 3.43 to 3.60 Å, 4 Sr (2 at 4.26 and 2 at 4.28 Å) and 2 Ba at 4.35 Å", "Ba3": "7 Ag at 3.43 to 3.69 Å and 6 Ba (2 at 4.27, 2 at 4.30 and 2 at 4.35 Å)", "Sr": "7 Ag at 3.36 to 3.67 Å and 6 Ba (2 at 4.26, 2 at 4.28 and 2 at 4.34 Å)", "Ag1, Ag2 and Ag3": "2 Ag at 2.92 to 2.95 Å (113 to 114° apart), 5 Ba at 3.43 to 3.60 Å and 2 Sr at 3.37 to 3.67 Å", "Ag4": "2 Ag at 2.92 Å (114° apart), 1 Sr at 3.36 Å and 6 Ba at 3.43 to 3.69 Å"}, "lowest_mixture_of_other_formulas": [{"formula": "BaAg", "space_group": "Pnma", "share_of_atoms": 0.75, "formation_energy_eV_per_atom": -0.267, "structure_is_from": "the Materials Project"}, {"formula": "SrAg", "space_group": "Pnma", "share_of_atoms": 0.25, "formation_energy_eV_per_atom": -0.289, "structure_is_from": "the Materials Project"}], "energy_above_that_mixture_meV_per_atom": 4}, "notes_on_the_results": {"notes": ["Another structure of this formula, one built by analogy with a form of SrCa₃Ag₄, in space group Pmm2, lies 5 meV per atom above the crystal, which counts as a tie, and has nearly the same volume.", "No lower state came from starting with parallel or opposed spins."]}, "run_times": {"relaxation_and_ground_state": ["The learned potential PET-MAD, first guess at the structure, which DFT may not use (8 atoms): 13 s on 4 vCPUs (AMD EPYC).", "r²SCAN single point, 9 runs (8 atoms): from 17 s (120 k-points, light settings) to 68 s (120 k-points, spin-polarised, light settings) on 4 vCPUs (AMD EPYC), summing to 5.9 min.", "r²SCAN single point, 2 runs (16 atoms, 60 k-points, spin-polarised, light settings): 39 to 50 s each on 16 vCPUs (AMD EPYC).", "r²SCAN relaxation, 3 runs (8 atoms): from 12 s (144 k-points, 4 steps) to 24 s (300 k-points, 4 steps) on 16 vCPUs (AMD EPYC), summing to 51 s.", "r²SCAN single point with band energies (8 atoms, 168 k-points, bands at 232 k-points): 22 s on 16 vCPUs (AMD EPYC).", "Together these used 68 vCPU-minutes."]}}